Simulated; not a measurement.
{"formula": "LaGaBr", "space_group": "P-3m1", "property": "band gap", "method": {"name": "HSE06, without phonons or spin–orbit coupling", "program": "dft", "known_error": "In our tests HSE06 closed several narrow gaps, of up to 0.3 eV, and an optical one of 0.75 eV. A zero can also be false where the real crystal has a lower symmetry."}, "notes": ["The calculation keeps the crystal's symmetry, so it could miss a gap that needs orbitals or charges to order, or atoms to pair."], "caution": "The crystal's structure or ground state is in some doubt; see the notes after the results.", "values": {"band_gap_eV": 0.0}, "structure": {"cell": {"a": 4.28, "c": 11.038}, "sites": [["La", "2c", 0, 0, 0.1963], ["Ga", "2d", "1/3", "2/3", 0.0295], ["Br", "2d", "1/3", "2/3", 0.6367]], "relaxed_in": "r²SCAN+rVV10", "starting_structure": "a calculated one from the Alexandria database"}, "ground_state": {"method": "r²SCAN+rVV10", "program": "dft", "energy_above_hull_meV_per_atom": 0, "band_gap_eV": 0.0, "magnetic_order": "none"}, "notes_on_the_results": {"notes": ["The bands touch, cross or nearly do, so any gap is under 0.05 eV.", "The band edges aren't followed once the gap has closed, so how far the bands overlap or have crossed is unknown.", "The remaining notes are on the crystal's structure and ground state.", "The ground state's bands, in r²SCAN+rVV10, touch or overlap only slightly, and that functional can close a real gap."]}, "run_times": {"this_property": ["HSE06 single point with band energies (6 atoms, 144 k-points, bands at 3 k-points): 33 s on 16 vCPUs (Intel Xeon)."]}}